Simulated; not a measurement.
{"formula": "Sr2CaPd4Ge3", "space_group": "P-4m2", "property": "relaxed structure and formation energy", "method": {"name": "r²SCAN", "program": "dft", "known_error": "On alloys and other crystals with few anions or none in our tests, it missed measured formation enthalpies by 0.05 eV per atom and volumes by 1.5% on average. Its competing phases and elements may have used any of our builds. Put on one zero, their energies agreed within 0.13 meV per atom in nine of ten, but about one magnetic run in fifty ended in another state."}, "notes": ["A learned potential took the relaxation's first steps, and DFT finished it. No distortion of lower symmetry was looked for, except any that an order of spins or orbitals brings, so the crystal may be unstable against one.", "The hull is built from a list of measured and predicted phases of these elements, in the same method. Most of those were relaxed by a learned potential and then loosely by DFT, which in a few left the potential's cell as it was.", "In our tests the cohesive energies of 22 transition metals missed by 0.4 eV per atom on average, and a compound carries its elements' errors in proportion.", "The states at the Fermi level are averaged over about 0.1 eV.", "A label such as Pd1 counts that element's sites, in the structure's order.", "Our list of phases has no other structure of this formula, so none was compared."], "structure": {"cell": {"a": 4.408, "c": 10.86}, "sites": [["Sr", "2g", 0, 0.5, 0.2679], ["Ca", "1a", 0, 0, 0], ["Pd", "1c", 0.5, 0.5, 0.5], ["Pd", "1d", 0, 0, 0.5], ["Pd", "2g", 0, 0.5, 0.8443], ["Ge", "1b", 0.5, 0.5, 0], ["Ge", "2g", 0, 0.5, 0.616]], "relaxed_in": "r²SCAN", "before_relaxation": {"source": "a calculated one from the Alexandria database", "space_group": "P-4m2", "cell": {"a": 4.45, "c": 10.946}, "sites": [["Sr", "2g", 0, 0.5, 0.2688], ["Ca", "1a", 0, 0, 0], ["Pd", "1c", 0.5, 0.5, 0.5], ["Pd", "1d", 0, 0, 0.5], ["Pd", "2g", 0, 0.5, 0.8441], ["Ge", "1b", 0.5, 0.5, 0], ["Ge", "2g", 0, 0.5, 0.6149]]}}, "values": {"formation_energy_eV_per_atom": -0.728, "energy_above_hull_meV_per_atom": 67, "cohesive_energy_eV_per_atom": 4.1, "band_gap_eV": 0.0, "states_at_fermi_level_per_eV_per_atom": 0.51, "unenhanced_sommerfeld_coefficient_mJ_per_K2_per_mol_of_atoms": 1.21, "density_g_per_cm3": 6.76, "volume_Å3_per_atom": 21.1, "magnetic_order": "none", "dimensions_of_bonding": 3, "is_polar": false, "nearest_neighbours_Å": {"Pd–Ge": 2.48, "Ca–Pd": 2.78, "Sr–Pd": 3.35}, "neighbours": {"Sr": "8 Pd at 3.35 Å, 6 Ge (4 at 3.36 and 2 at 3.65 Å) and 2 Ca at 3.65 Å [1 more Ge at 3.78 Å]", "Ca": "4 Pd at 2.78 Å, 4 Ge at 3.12 Å and 4 Sr at 3.65 Å [distorted cuboctahedron]", "Pd1 and Pd2": "4 Ge at 2.54 Å, 4 Pd at 3.12 Å and 4 Sr at 3.35 Å", "Pd3": "3 Ge (1 at 2.48 and 2 at 2.78 Å), 2 Ca at 2.78 Å and 4 Sr at 3.35 Å", "Ge1": "4 Pd at 2.78 Å, 4 Ca at 3.12 Å and 4 Sr at 3.65 Å [distorted cuboctahedron]", "Ge2": "5 Pd (1 at 2.48 and 4 at 2.54 Å) and 4 Sr at 3.36 Å [1 more Sr at 3.78 Å]"}, "lowest_mixture_of_other_formulas": [{"formula": "SrPdGe", "space_group": "P2_1/c", "share_of_atoms": 0.6, "formation_energy_eV_per_atom": -0.797, "structure_is_from": "Alexandria"}, {"formula": "CaPd2Ge", "space_group": "Pnma", "share_of_atoms": 0.4, "formation_energy_eV_per_atom": -0.793, "structure_is_from": "Alexandria"}], "energy_above_that_mixture_meV_per_atom": 67}, "notes_on_the_results": {"notes": ["The formation energy is relative to fcc Sr (ferromagnetic in r²SCAN, unlike the real metal; the moments lower that metal by about 8 meV per Sr atom), fcc Ca, fcc Pd (ferromagnetic in r²SCAN, unlike the real metal; the moments lower that metal by about 10 meV per Pd atom) and diamond Ge.", "No lower state came from starting with parallel spins."]}, "run_times": {"relaxation_and_ground_state": ["The learned potential PET-MAD, first guess at the structure, which DFT may not use (10 atoms): 12 s on 4 vCPUs (AMD EPYC).", "r²SCAN single point, 5 runs (10 atoms): from 22 s (144 k-points, light settings) to 52 s (384 k-points) on 4 vCPUs (Intel Xeon), summing to 2.8 min.", "r²SCAN relaxation (10 atoms, 196 k-points, 5 steps): 19 s on 16 vCPUs (Intel Xeon).", "r²SCAN single point with band energies (10 atoms, 256 k-points, bands at 121 k-points): 36 s on 16 vCPUs (Intel Xeon).", "Together these used 26 vCPU-minutes."]}}